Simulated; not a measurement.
{"series": "HF splitting across the bonds of amorphous Y₂Si₂O₇", "what_changes": "the bond", "about": "These values are gathered from the members' own records, and the series may have further members that aren't given here. A pair of members is compared in the methods that have both. The methods disagree on it if two put it in opposite orders, each by more than any stated margin, and it's otherwise too close to tell if one is within that margin. Signs are counted likewise. A percentage is null where the mean size is within the margin. Agreement between methods doesn't show that they're right.", "quantities": [{"quantity": "the lowest energy of reaction, in eV", "methods_and_checks": ["Plane-wave PAW DFT in VASP 6.6.1, at Γ, in periodic amorphous cells with no surface, which a learned potential quenched or annealed and DFT relaxed. The learned potential PET-MAD searched the bonds, and r²SCAN+rVV10 repeated a few. The other methods are single points at its structures. A molecule H–Y splits across a bond M–X, to give M–Y and X–H. It reacts, with no second one to help it, and energies have no zero-point term. A top is a path's highest saddle, and its barrier counts from the lowest minimum found before it, inside the film. A lowest value is among the few bonds that DFT repeated, and a typical one is a mean over about three near the potential's median. Energies over the free gas include the strain of making room in a cell of fixed volume, which a surface would spare, and which can outweigh the bonds' own energies in a dense film or for a large molecule. At a metal, Y usually ends among several cations, of which M is only one and needn't be the nearest, so a film's different bonds can give much the same products. In a silicate X may have no second Si, so that the reaction there cuts no bridge between two Si. These reactions missed our thin check against measurements: the lowest energies of reaction were about 1.1 eV (530%) too low, the measured ones lay between our lowest and typical ones, and one of three orders was wrong. In small molecules all four functionals put such tops about 0.2 eV (15%) under CCSD(T)'s, so their agreement doesn't bound the error. A typical value is also unsure by about 0.2 eV (11 to 27%), from the choice of bonds. In films with a metal, a harder search moved values by up to 0.4 eV (about half their size), and a large molecule's typical ones by far more."], "members": [{"member": "Si–O", "r²SCAN+rVV10": -1.49, "r²SCAN": -1.29, "rev-vdW-DF2": -1.2, "PBE0-D3(BJ)": -1.3}, {"member": "Y–O", "note": "M and X stay bonded.", "r²SCAN+rVV10": -2.31, "r²SCAN": -2.14, "rev-vdW-DF2": -2.04, "PBE0-D3(BJ)": -2.23}], "agreement": {"margin": 0.1, "all methods": {"on_each_member's_sign": {"agree": 2, "disagree": 0}, "on_each_pair's_order": {"agree": 1, "disagree": 0}}, "r²SCAN against r²SCAN+rVV10": {"on_each_member's_sign": {"agree": 2, "disagree": 0}, "on_each_pair's_order": {"agree": 1, "disagree": 0}, "mean_difference": 0.185, "mean_absolute_difference_as_percent_of_the_mean_size": 9.7, "mean_absolute_difference_in_changes_between_members_as_percent_of_their_mean_size": 3.7}, "rev-vdW-DF2 against r²SCAN+rVV10": {"on_each_member's_sign": {"agree": 2, "disagree": 0}, "on_each_pair's_order": {"agree": 1, "disagree": 0}, "mean_difference": 0.28, "mean_absolute_difference_as_percent_of_the_mean_size": 14.7, "mean_absolute_difference_in_changes_between_members_as_percent_of_their_mean_size": 2.4}, "PBE0-D3(BJ) against r²SCAN+rVV10": {"on_each_member's_sign": {"agree": 2, "disagree": 0}, "on_each_pair's_order": {"agree": 1, "disagree": 0}, "mean_difference": 0.135, "mean_absolute_difference_as_percent_of_the_mean_size": 7.1, "mean_absolute_difference_in_changes_between_members_as_percent_of_their_mean_size": 13.4}}}, {"quantity": "a typical energy of reaction, in eV", "methods_and_checks": ["Plane-wave PAW DFT in VASP 6.6.1, at Γ, in periodic amorphous cells with no surface, which a learned potential quenched or annealed and DFT relaxed. The learned potential PET-MAD searched the bonds, and r²SCAN+rVV10 repeated a few. The other methods are single points at its structures. A molecule H–Y splits across a bond M–X, to give M–Y and X–H. It reacts, with no second one to help it, and energies have no zero-point term. A top is a path's highest saddle, and its barrier counts from the lowest minimum found before it, inside the film. A lowest value is among the few bonds that DFT repeated, and a typical one is a mean over about three near the potential's median. Energies over the free gas include the strain of making room in a cell of fixed volume, which a surface would spare, and which can outweigh the bonds' own energies in a dense film or for a large molecule. At a metal, Y usually ends among several cations, of which M is only one and needn't be the nearest, so a film's different bonds can give much the same products. In a silicate X may have no second Si, so that the reaction there cuts no bridge between two Si. These reactions missed our thin check against measurements: the lowest energies of reaction were about 1.1 eV (530%) too low, the measured ones lay between our lowest and typical ones, and one of three orders was wrong. In small molecules all four functionals put such tops about 0.2 eV (15%) under CCSD(T)'s, so their agreement doesn't bound the error. A typical value is also unsure by about 0.2 eV (11 to 27%), from the choice of bonds. In films with a metal, a harder search moved values by up to 0.4 eV (about half their size), and a large molecule's typical ones by far more."], "members": [{"member": "Si–O", "note": "It's over 2 bonds. The potential found a path of this reaction's own at only 13 of 24 random bonds.", "r²SCAN+rVV10": 0.34, "r²SCAN": 0.53, "rev-vdW-DF2": 0.55, "PBE0-D3(BJ)": 0.46}, {"member": "Y–O", "note": "It's over 3 bonds. The potential found a path of this reaction's own at only 15 of 24 random bonds. M and X stay bonded at 2 of them.", "r²SCAN+rVV10": -0.64, "r²SCAN": -0.45, "rev-vdW-DF2": -0.42, "PBE0-D3(BJ)": -0.5}], "agreement": {"margin": 0.1, "all methods": {"on_each_member's_sign": {"agree": 2, "disagree": 0}, "on_each_pair's_order": {"agree": 1, "disagree": 0}}, "r²SCAN against r²SCAN+rVV10": {"on_each_member's_sign": {"agree": 2, "disagree": 0}, "on_each_pair's_order": {"agree": 1, "disagree": 0}, "mean_difference": 0.19, "mean_absolute_difference_as_percent_of_the_mean_size": 38.8, "mean_absolute_difference_in_changes_between_members_as_percent_of_their_mean_size": 0.0}, "rev-vdW-DF2 against r²SCAN+rVV10": {"on_each_member's_sign": {"agree": 2, "disagree": 0}, "on_each_pair's_order": {"agree": 1, "disagree": 0}, "mean_difference": 0.215, "mean_absolute_difference_as_percent_of_the_mean_size": 43.9, "mean_absolute_difference_in_changes_between_members_as_percent_of_their_mean_size": 1.0}, "PBE0-D3(BJ) against r²SCAN+rVV10": {"on_each_member's_sign": {"agree": 2, "disagree": 0}, "on_each_pair's_order": {"agree": 1, "disagree": 0}, "mean_difference": 0.13, "mean_absolute_difference_as_percent_of_the_mean_size": 26.5, "mean_absolute_difference_in_changes_between_members_as_percent_of_their_mean_size": 2.0}}}]}